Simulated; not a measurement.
{"step": "Al(CH3CH(CH2)CH3)(dmap)* → Al(CH3CH(CH2)CH3)* + dmap*", "abbreviations": {"CH3CH(CH2)CH3": "isobutyl, C4H9", "dmap": "1-dimethylamino-2-propoxide, C5H12NO"}, "face": "θ-CuAl₂(101)", "about": "Part of a network of reactions for the thermal atomic layer deposition of CuAl2 on itself. The slab was cut from the crystal at rev-vdW-DF2's lattice (a = 6.044, c = 4.870 Å), and is 6.3 Å thick, with its lowest 42% of atoms held and Al and Cu outermost. In rev-vdW-DF2 its surface energy is 20% above that of the lowest face that was tried, (001), at chemical potentials midway between those of the film's equilibria with its two neighbouring solids. In rev-vdW-DF2's tests of this slab with Cl, CO and an adatom, a finer k-mesh than the energies' moved an energy of adsorption by up to 0.03 eV (2.5%), a wider cell (where the site was the same) by 0.01 eV (1.1%), and more held layers by 0.11 eV (10.4%), where the percentages are of those energies' mean size. By rev-vdW-DF2's static energies this ending would take up more Al even at the film's Al-poor limit, so a lone fragment here binds to a face that would probably be partly covered. The film is taken to be this form of the crystal, though it may grow in another, or be amorphous.", "method": "Plane-wave PAW DFT in our DFT code. rev-vdW-DF2 made the structures and vibrations, from starts that learned potentials proposed, and r²SCAN+rVV10, optB88-vdW and RPBE are single points on those structures. optB88-vdW is close kin to rev-vdW-DF2, so their agreement shows little, and RPBE has no dispersion, so it binds large fragments too weakly. A star marks what is adsorbed. Each fragment is alone in its cell on a clean face, where a film that grows is crowded and rough. Energies are electronic, with no zero-point energy unless they say so. The slab is Al64Cu32, with its lowest 40 atoms held, in a cell of 1.88 nm² by 25 Å, with a dipole correction. Its k-mesh is 2×2 shifted for structures and 2×2 shifted for energies, which are extrapolated from a Gaussian smearing of 0.2 eV. Each energy had a search for lower electronic states. rev-vdW-DF2's also tested for a magnet, and the other methods have spin only where it found one. Wavenumbers are with the slab held still, so by the reduced mass the stretch of a bond to one of its atoms is too low, by up to about half where that atom is much the lighter. Reactants and products are each at their lowest found, and apart, from runs that aren't among those timed here. Atoms count as bonded within 1.22 times the sum of their covalent radii plus 0.1 Å, and hollows of different stacking aren't told apart.", "search": "The learned potential PET-MAD began 32 scans, and refined the lowest, which it also tried at 24 other places. Another learned potential climbed from 32 copies of the lowest tops. DFT tried 4 of the lowest paths, and a lower one may exist. Moves between sites and conformers are taken to be faster than the step. One calculator jumped between all these structures, which is the likely cause of any warning on its trajectory's energy.", "known_errors": ["Against 15 barriers of small molecules on Ru, Rh, Ir and NiAl, derived from measurements (three are those of functionals that match molecular beams, one of them RPBE), the mean absolute error was 0.41 eV (46% of the mean size) in rev-vdW-DF2, 0.50 (55%) in r²SCAN+rVV10, 0.35 (39%) in optB88-vdW and 0.16 (18%) in RPBE. On average rev-vdW-DF2 put the 7 from the gas 0.56 eV (77%) too low, the 5 splittings on the surface 0.29 eV (31%) too low and the 3 recombinations 0.28 eV (22%) too high. In rev-vdW-DF2, 29 differences between them of over 0.2 eV (0.87 on average) were 58% off, and 86% had the right sign. So rev-vdW-DF2 missed our pass mark (0.2 eV and 25%, with differences under 50% off and 85% right in sign). RPBE met it. Trends between faces are barely tested. No measured case had a halogen, a precursor or a large ligand, or was on Mo or a silicide.", "In all 26 whole reactions that were checked against tabulated enthalpies (of metal halides, carbonyls and RuO₄), all four methods put the way from the gaseous precursor to the film too far uphill, by a mean 1.6 to 1.9 eV a molecule (47% to 57% of the mean size). Their spread doesn't show this error, and how it's shared among the steps is unknown.", "A random 162 steps were searched again on PET-MAD alone, about three times as hard and from another seed. In rev-vdW-DF2 its top was over 0.1 eV lower (about 14% of a typical barrier) in 24, and that much higher in 11. Only 10 of the lower ones were converged saddles that lead to the products, and those were at most 0.5 eV lower.", "As a test of the program alone, VASP made r²SCAN+rVV10 single points on the same structures for 1099 steps of smaller fragments without spin. Its barriers differed from our DFT code's by a mean 0.004 eV (0.6% of their mean size), and by at most 0.03."], "outcome": "The top is a saddle that was converged on DFT's forces, with a negative curvature along its mode. DFT relaxations from its two sides gave the structures before and after it. Those could stop at 0.05 eV/Å, so either may be a shelf and no true minimum.", "top_above_the_reactants_eV": {"rev-vdW-DF2": 1.29, "r²SCAN+rVV10": 1.46, "optB88-vdW": 1.36, "RPBE": 1.05, "range": "0.41 eV, 32% of their mean size (0.17 eV without RPBE)"}, "reaction_energy_eV": {"rev-vdW-DF2": 0.44, "r²SCAN+rVV10": 0.58, "optB88-vdW": 0.52, "RPBE": 0.36, "range": "0.22 eV, 46% of their mean size (0.14 eV without RPBE)", "signs": "agree"}, "rates": {"about": "By transition-state theory, at kT/h over the highest in free energy of the top and the two sides, with no tunnelling, diffusion or count of equivalent paths. Where two fragments meet, a constant is per site, and is to be multiplied by both coverages. The adsorbate's atoms vibrate harmonically on a rigid slab, with imaginary modes and those under 50 cm⁻¹ raised to that, which understates the entropy of what is loosely bound.", "°C": [200, 300, 400], "forward": {"rev-vdW-DF2_zero_point_change_to_the_top_eV": -0.07, "rev-vdW-DF2_prefactor_over_the_top_at_300_°C_per_s": "3.2e+13", "log10_rate_constant_per_s": {"rev-vdW-DF2": [0.4, 2.8, 4.4], "r²SCAN+rVV10": [-1.3, 1.3, 3.2], "optB88-vdW": [-0.3, 2.2, 3.9], "RPBE": [3.0, 4.9, 6.2], "range": [4.3, 3.6, 3.0], "range_without_RPBE": [1.7, 1.5, 1.2]}}, "backward": {"rev-vdW-DF2_zero_point_change_to_the_top_eV": -0.03, "rev-vdW-DF2_prefactor_over_the_top_at_300_°C_per_s": "8.2e+12", "log10_rate_constant_per_s": {"rev-vdW-DF2": [4.2, 5.7, 6.8], "r²SCAN+rVV10": [3.9, 5.5, 6.6], "optB88-vdW": [4.3, 5.8, 6.9], "RPBE": [5.8, 7.1, 8.0], "range": [1.9, 1.6, 1.4], "range_without_RPBE": [0.4, 0.3, 0.3]}}}, "in_rev-vdW-DF2": {"apart": {"Al(CH3CH(CH2)CH3)(dmap)*": "Al to 1 Al and 1 Cu; O to 1 Al", "Al(CH3CH(CH2)CH3)*": "Al to 5 Al and 1 Cu", "dmap*": "O to 2 Al; N to 1 Al"}, "along_the_path": {"before": {"eV_against_the_top_on_the_structures_mesh": -0.5, "parting_Al1–N25_Å": 2.11, "bonded": "Al to 1 Al and 1 Cu; O to 1 Al"}, "top": {"eV_against_the_top_on_the_structures_mesh": 0.0, "parting_Al1–N25_Å": 3.15, "bonded": "Al to 4 Al and 1 Cu; O to 1 Al and 1 Cu"}, "after": {"eV_against_the_top_on_the_structures_mesh": -0.57, "parting_Al1–N25_Å": 4.69, "bonded": "Al to 5 Al and 1 Cu; O to 1 Al and 1 Cu; N to 1 Al"}}, "at_the_top": {"bonds_to_the_slab_Å": {"Al1–Cu(s)": [2.43], "Al1–Al(s)": [2.78, 3.01, 3.09, 3.13], "O21–Al(s)": [1.78], "O21–Cu(s)": [2.19]}, "own_bonds_Å": {"Al1–C2": 2.01, "C2–C5": 1.54, "C5–C7": 1.53, "C5–C11": 1.53, "C15–C19": 1.52, "C19–O21": 1.44, "C19–C22": 1.54, "C22–N25": 1.47, "N25–C26": 1.46, "N25–C30": 1.47}, "bader_charge_e": -0.32, "bader_charges_e": {"Al1": 1.22, "C2": -0.66, "C5": 0.08, "C7": 0.02, "C11": 0.02, "C15": 0.03, "C19": 0.48, "O21": -1.31, "C22": 0.32, "N25": -0.96, "C26": 0.32, "C30": 0.32}, "work_function_eV": {"clean": 4.58, "with_it": 3.95}, "d_band_centre_of_the_bonded_atoms_when_clean_eV": -3.3, "largest_move_of_a_slab_atom_Å": 0.61, "wavenumbers_cm-1": "64i 26 31 42 58 67 75 86 93 119 139 143 150 161 198 223 239 252 262 268 271 282 342 369 372 375 406 421 454 512 597 598 605 805 837 864 891 901 925 934 937 980 1012 1024 1032 1035 1080 1086 1109 1126 1150 1153 1170 1171 1236 1255 1283 1289 1299 1323 1343 1352 1362 1363 1378 1396 1414 1424 1428 1430 1432 1433 1437 1443 1446 1447 1450 1458 2784 2814 2840 2849 2852 2914 2916 2920 2938 2944 2973 2975 2981 2983 2990 2995 2995 3007 3019 3025 3032", "structure_Å": "Al1 0.00 0.00 1.22; C2 -0.99 0.72 2.83; H3 -0.47 0.38 3.74; H4 -1.97 0.21 2.82; C5 -1.18 2.25 2.90; H6 -1.38 2.63 1.87; C7 -2.39 2.62 3.75; H8 -2.27 2.25 4.78; H9 -2.53 3.71 3.79; H10 -3.31 2.18 3.34; C11 0.09 2.94 3.40; H12 0.97 2.68 2.80; H13 -0.02 4.04 3.37; H14 0.29 2.65 4.45; C15 1.45 -5.24 3.14; H16 2.44 -5.61 3.44; H17 0.96 -6.02 2.53; H18 0.84 -5.07 4.04; C19 1.60 -3.96 2.33; H20 0.60 -3.62 1.98; O21 2.40 -4.25 1.17; C22 2.26 -2.80 3.11; H23 2.78 -3.20 4.00; H24 3.03 -2.35 2.46; N25 1.34 -1.72 3.50; C26 0.34 -2.21 4.44; H27 -0.31 -2.96 3.97; H28 -0.30 -1.38 4.77; H29 0.81 -2.66 5.34; C30 2.14 -0.64 4.10; H31 1.48 0.18 4.40; H32 2.86 -0.26 3.36; H33 2.70 -0.99 4.99; Al(s) 0.03 0.22 -1.90; Al(s) -0.36 -2.33 -0.65; Cu(s) 1.70 -0.88 -0.27; Al(s) 1.85 1.63 -0.06; Al(s) -2.80 -0.08 -0.07; Cu(s) 2.17 -5.89 -0.26; Al(s) 2.68 -3.10 -0.15"}}, "notes": ["Whatever has over nine atoms other than H is in a wider cell than the rest. Each energy is taken against its own cell's clean slab."], "run_times": ["a search for a fragment's poses with the learned potential PET-MAD (129 atoms): 1,474 s on 16 vCPUs (Intel Xeon).", "a search for a step's saddles with the learned potential PET-MAD (129 atoms): 2,302 s on 16 vCPUs (Intel Xeon).", "rev-vdW-DF2 search for a saddle and its ends in our DFT code, with the learned potential PET-MAD choosing the steps, 2 runs (129 atoms): 850 to 5,100 s each on 16 vCPUs (AMD EPYC, Intel Xeon).", "rev-vdW-DF2 relaxation of a slab in our DFT code (96 atoms): 142 s on 16 vCPUs (Intel Xeon).", "rev-vdW-DF2 single point on a slab in our DFT code, with a search for lower electronic states, 3 runs (96 to 129 atoms): 40 to 200 s each on 16 vCPUs (AMD EPYC, Intel Xeon).", "r²SCAN+rVV10 single point on a slab in our DFT code, with a search for lower electronic states, 2 runs (96 to 129 atoms): 129 to 136 s each on 16 vCPUs (AMD EPYC, Intel Xeon).", "optB88-vdW single point on a slab in our DFT code, with a search for lower electronic states, 2 runs (96 to 129 atoms): 31 to 75 s each on 16 vCPUs (AMD EPYC, Intel Xeon).", "RPBE single point on a slab in our DFT code, with a search for lower electronic states, 2 runs (96 to 129 atoms): 27 to 31 s each on 16 vCPUs (AMD EPYC).", "searches for saddles and their ends with a learned potential, and not DFT (129 atoms): 12 s on one shared H100.", "rev-vdW-DF2 force constants of an adsorbate by finite differences in our DFT code, 6 runs (129 atoms): 848 to 1,603 s each on 16 vCPUs (AMD EPYC, Intel Xeon)."]}